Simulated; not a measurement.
{"formula": "Y3Zn2Si3", "space_group": "Cmcm", "property": "electric field gradients and quadrupole couplings", "method": {"name": "r²SCAN", "program": "dft", "known_error": "In our tests on 74 crystals, 83 quadrupole couplings of various elements lay typically 10% from the measured ones, and within 25% four times in five, though small ones can be far off."}, "notes": ["The gradients are for atoms at rest. Vzz is the tensor's principal value of largest size. A coupling is the size of eQVzz/h, for the isotope's tabulated quadrupole moment Q (Stone, IAEA, INDC(NDS)-0833, 2021). A site's number counts its element's sites in the structure's order."], "caution": "Some of these results are doubtful; see the notes after them.", "structure": {"cell": {"a": 4.095, "b": 10.675, "c": 14.812}, "sites": [["Y", "4c", 0, 0.0644, 0.25], ["Y", "8f", 0, 0.3584, 0.0971], ["Zn", "8f", 0, 0.3536, 0.6191], ["Si", "4c", 0, 0.7879, 0.25], ["Si", "8f", 0, 0.0785, 0.0539]], "relaxed_in": "r²SCAN", "starting_structure": "a calculated one from the Alexandria database"}, "values": {"sites": {"Y1": {"Vzz_1e21_V_per_m2": -2.96, "asymmetry": 0.1}, "Y2": {"Vzz_1e21_V_per_m2": -1.51, "asymmetry": 0.21}, "Zn": {"Vzz_1e21_V_per_m2": 1.21, "asymmetry": 0.68, "Vzz_axis": "at 75° to its shortest bond (to Si)", "isotope": "67Zn", "quadrupole_coupling_size_MHz": 3.56, "highest_NQR_line_MHz": 0.992}, "Si1": {"Vzz_1e21_V_per_m2": 1.73, "asymmetry": 0.11}, "Si2": {"Vzz_1e21_V_per_m2": -0.87, "asymmetry": 0.97}}}, "ground_state": {"method": "r²SCAN", "program": "dft", "energy_above_hull_meV_per_atom": 88, "magnetic_order": "none"}, "notes_on_the_results": {"notes": ["At Y1, Y2, Si1 and Si2, a coarser mesh of k-points may change the gradient by up to a quarter, or by 0.04 × 10²¹ V/m² where it is small.", "Where the asymmetry is near 1, Vzz's sign and axis say little."]}, "run_times": {"this_property": ["r²SCAN single point with electric field gradients, 2 runs (16 atoms): 5 s (288 k-points) and 10 s (648 k-points) on 16 vCPUs (AMD EPYC)."]}}